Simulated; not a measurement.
{"formula": "Cs3KMn2Br8", "space_group": "P-3m1", "property": "refractive index and optical absorption", "method": {"name": "r²SCAN+U+rVV10 by independent particles, moved to HSE06's gap, without excitons, local fields, phonons or spin–orbit coupling", "program": "dft", "known_error": "We have no test on magnets, and in our tests on 54 other crystals with direct gaps over 1.2 eV, it missed the refractive index measured below the gap by 3% on average."}, "notes": ["In a magnet one shift for all transitions is crude, and those within an ion's own shell, which colour many such crystals, are missing.", "The onsets share the error of HSE06's gap. We have no test on such salts of divalent manganese, and in our tests on ten ionic halides without moments, to which it gave 4 to 6 eV, HSE06 was 1.1 to 2.6 eV narrower than the measured band gap.", "The remaining notes are on the crystal's structure and ground state.", "In our tests on five chlorides and bromides, the gap in r²SCAN with a U was up to 1.5 eV too narrow.", "r²SCAN+U+rVV10 can choose the wrong magnetic order, or give one to a crystal that really has none."], "caution": "Some of these results are doubtful; see the notes after them.", "values": {"refractive_index_at_long_wavelengths": 1.68, "electronic_permittivity": 2.83, "refractive_index_at_589_nm": 1.71, "refractive_index_at_589_nm_by_polarisation": {"across c": 1.7, "along c": 1.74}, "birefringence_at_long_wavelengths": 0.041, "birefringence_at_589_nm": 0.044, "abbe_number": 34, "onset_of_direct_absorption_at_1_per_μm_eV": 4.98, "onset_above_band_gap_eV": 0.14, "onset_of_direct_absorption_at_10_per_μm_eV": 5.91, "direct_absorption_at_589_nm_per_μm": 0, "efficiency_of_an_ideal_solar_cell_0.5_μm_thick_by_direct_absorption_percent": 0.0}, "structure": {"cell": {"a": 7.867, "c": 10.172}, "sites": [["Cs", "1a", 0, 0, 0], ["Cs", "2d", "1/3", "2/3", 0.3882], ["K", "1b", 0, 0, 0.5], ["Mn", "2d", "1/3", "2/3", 0.8108], ["Br", "2d", "1/3", "2/3", 0.0509], ["Br", "6i", 0.1684, 0.8316, 0.7007]], "relaxed_in": "r²SCAN+U+rVV10 (U = 1.7 eV on Mn)", "starting_structure": "a calculated one from the Alexandria database"}, "ground_state": {"method": "r²SCAN+U+rVV10", "program": "dft", "energy_above_hull_meV_per_atom": 69, "magnetic_order": "antiferromagnetic"}, "notes_on_the_results": {"notes": ["Every transition is moved up by 0.64 eV, which makes the least direct gap 4.85 eV, as in HSE06. That is also its band gap.", "The transition across r²SCAN+U+rVV10's least direct gap is weak: its Kane energy 2|p|²/m is 0.82 eV, as a mean over polarisations (1.2 across c and 0.00 along c). The first transition at that point whose mean Kane energy is 1 eV or more lies 0.28 eV higher.", "Some polarisation reaches 1 per μm at 4.88 eV, and at 5.14 eV all of them do, a spread of 0.26 eV. By axis, it is first reached at 4.94 eV across c and 5.14 eV along c.", "Up to 12 eV, the mean ε₂, smoothed by 0.1 eV, has peaks of 2.4 at 6.2 eV, 1.9 at 6.8 eV and 4.1 at 8.3 eV.", "The order of its spins splits polarisations that the given structure makes alike, so the spread of the onsets is unsure, and the birefringence may owe something to that order."]}, "run_times": {"this_property": ["HSE06 single point with band energies (28 atoms, 4 k-points, bands at 7 k-points, spin-polarised): 2.0 min on 32 vCPUs (Intel Xeon).", "r²SCAN+U+rVV10 single point with independent-particle optics (28 atoms, 72 k-points, 324 bands, k·p interpolation between the k-points, spin-polarised): 6.1 min on 16 vCPUs (Intel Xeon).", "r²SCAN+U+rVV10 single point with independent-particle optics (28 atoms, 72 k-points, 1 k-point for the optics, 103 empty bands, spin-polarised): 2.6 min on 16 vCPUs (Intel Xeon).", "Together these used 3.4 vCPU-hours."]}}